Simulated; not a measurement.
{"formula": "FrTl5Br6", "space_group": "C2/m", "property": "refractive index and optical absorption", "method": {"name": "r²SCAN+rVV10 by independent particles, moved to HSE06's gap, without excitons, local fields, phonons or spin–orbit coupling", "program": "dft", "known_error": "In our tests on 54 crystals with direct gaps over 1.2 eV, it missed the refractive index measured below the gap by 3% on average, while Abbe numbers were about a quarter too high, and absorption near the edge was often only half the measured."}, "notes": ["If p, d or f levels of Tl form a band edge, spin–orbit coupling mixes them, which can shrink the spread between polarisations.", "The onsets share the error of HSE06's gap. In our tests on ten halides of Tl or Pb, HSE06 without spin–orbit coupling missed the measured gap by 0.3 eV on average, either way.", "In our tests on five halides of Tl or Pb, HSE06's gap with the coupling was 0.4 to 1.0 eV narrower than the measured one.", "Coordinates of k are in the reciprocal axes of the conventional cell.", "The remaining notes are on the crystal's structure and ground state.", "Nearly all the compounds of Fr from which the hull is built are copies of like elements' compounds, so a missing competing phase is likelier than usual.", "Without spin–orbit coupling, the gap in r²SCAN+rVV10 of a halide of Tl or Pb is typically about 10% too narrow.", "With spin–orbit coupling a gap in r²SCAN+rVV10 is usually too narrow, so it needn't be nearer the real one than the gap without."], "caution": "Some of these results are doubtful; see the notes after them.", "structure": {"cell": {"a": 8.307, "b": 14.021, "c": 8.245, "beta": 108.78}, "sites": [["Fr", "2a", 0, 0, 0], ["Tl", "2d", 0, 0.5, 0.5], ["Tl", "4g", 0, 0.3294, 0], ["Tl", "4h", 0, 0.1581, 0.5], ["Br", "4i", 0.2806, 0, 0.7582], ["Br", "8j", 0.2313, 0.3222, 0.7317]], "relaxed_in": "r²SCAN+rVV10", "starting_structure": "a guess, made by putting other elements into another crystal's structure, with its cell estimated from like compounds, by learned potentials and a fit to DFT's volumes"}, "values": {"refractive_index_at_long_wavelengths": 2.09, "electronic_permittivity": 4.35, "refractive_index_at_589_nm": 2.19, "refractive_index_at_589_nm_by_polarisation": {"at 30° from a": 2.18, "along b": 2.18, "at 49° from c": 2.2}, "birefringence_at_long_wavelengths": 0.015, "birefringence_at_589_nm": 0.017, "abbe_number": 14, "onset_of_direct_absorption_at_1_per_μm_eV": 3.45, "onset_above_band_gap_eV": 0.11, "onset_of_direct_absorption_at_10_per_μm_eV": 4.03, "direct_absorption_at_589_nm_per_μm": 0, "efficiency_of_an_ideal_solar_cell_0.5_μm_thick_by_direct_absorption_percent": 1.5}, "ground_state": {"method": "r²SCAN+rVV10", "program": "dft", "energy_above_hull_meV_per_atom": 45, "magnetic_order": "none"}, "notes_on_the_results": {"notes": ["Every transition is moved up by 0.46 eV, which makes the least direct gap 3.39 eV, as in HSE06. The band gap in HSE06 is 3.34 eV, and without phonons nothing is absorbed between the two.", "The transition across r²SCAN+rVV10's least direct gap, at the zone-boundary point k = (0, 1, 0), is allowed: its Kane energy 2|p|²/m is 1.22 eV, as a mean over polarisations.", "Some polarisation reaches 1 per μm at 3.42 eV, and at 3.50 eV all of them do, a spread of 0.09 eV. The first polarisation lies at 48° from a and the last along b, 90° apart.", "Up to 10 eV, the mean ε₂, smoothed by 0.1 eV, has a peak of 8.6 at 5.5 eV.", "Spin–orbit coupling, which is left out, narrows the least direct gap by 0.27 eV, and may move the onsets by as much."]}, "run_times": {"this_property": ["HSE06 single point with band energies (12 atoms, 3×3×3 k-mesh, bands at 7 k-points): 13 s on 32 vCPUs (AMD EPYC).", "r²SCAN+rVV10 single point with independent-particle optics, 2 runs (12 atoms, 36 k-points): 33 s (1 k-point for the optics, 31 empty bands) and 6.6 min (77 empty bands, k·p interpolation between the k-points) on 4 vCPUs (AMD EPYC).", "Together these used 36 vCPU-minutes."]}}